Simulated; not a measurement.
{"subject": "A step of wet etching: the Si–C bond of Si(OH)₃–CH₂F, attacked in water by H₃O⁺ (hydrolysis), with 3 further water molecules", "context": "The cluster is a free molecule that stands for one site of a low-k film, as made or after a plasma, with no lattice to hold it. The etchant is met in acid baths. Clusters and etchants are crossed systematically, so this needn't be a workable etch, and one step's rate isn't a film's etch rate.", "cluster_smiles": "O[Si:1](O)(O)[CH2:2]F", "etchant_smiles": "[OH3+:3]", "numbered_atoms": "1 is the centre, 2 leaves it, and 3 or an atom like it attacks. Protons on N, O, S and halogens are free to move, so the names are of the starting forms.", "total_charge": 1, "method": {"search": "A learned potential (OrbMol-v2), with a correction for the solvent that we fitted to DFT, searched at random for the complexes, intermediates and saddles, with protons passing directly or by way of the other molecules. It kept only paths on which the named etchant breaks the named bond, though a water may bind the centre too, and which leave the cluster's other bonds whole. So an attack by another of the molecules, on another bond or on a capping group may be faster. Most of that search ran on a quicker network that we taught to copy the potential, which then refined the lowest. All structures are closed shells, so no path by way of radicals, or of the solid's own electrons and holes, was searched.", "structures_and_vibrations": "B3LYP-D4 in PySCF, in a C-PCM continuum of water with SMD's radii (but at least 2 Å for metals), then converged the lowest candidates, followed each saddle downhill to both its ends by relaxations in short steps, and gave the vibrations, by differences of its forces. Its basis is def2-SVP on H to F, and def2-TZVP on heavier atoms without the main groups' f functions, with diffuse functions on N, chalcogens and halogens. Every structure, vibration and energy here is from DFT or beyond. ", "energies": "Final energies are single points by PySCF, in the def2-TZVPD basis with density fitting, in SMD's continuum of water at 25 °C, with SMD18's radii for Br and I and at least 2 Å for each metal. Elements past Kr have def2's scalar-relativistic core potentials, and there is no other relativity, no spin–orbit coupling and no counterpoise correction. The second continuum is C-PCM, with 1.2 times the van der Waals radii (1.32 Å for H, and at least 2.4 Å for metals) and no surface tensions. The values in a vacuum are on the same structures. There most ions with two or more negative charges don't bind their last electrons, which only the basis holds in. CCSD(T) is a composite estimate of its basis limit in a vacuum, with ωB97M-V's solvation energy added: Hartree–Fock in quadruple zeta, MP2's correlation extrapolated from triple and quadruple zeta (both by PySCF), and Psi4's DLPNO-CCSD(T) less its local MP2 in triple zeta, with its normal cut-offs, but for a tight one on pairs and looser ones on triples. The bases are jun-cc-pV(n+d)Z for H, B to F and Al to Cl, cc-pwCVnZ for the d block, and aug-cc-pwCVnZ less its highest diffuse shell for the heavier p block, with core potentials from Cu on. The d block's outer cores and the heavier p block's d shells are correlated, and other cores are frozen. On 14 small reactions of ours, the local approximation was 0.014 eV (0.6% of their mean size) from canonical CCSD(T) on average, and at most 0.04 eV (3%), and bound every complex a little too weakly.", "charges_and_bond_orders": "Charges, Wiberg's bond orders (both in intrinsic atomic orbitals) and frontier levels are ωB97M-V's in SMD. Atoms are numbered by their lines in that point's own structure, and angles are in degrees.", "free_energies": "A free energy adds to each method's energy the zero-point and thermal terms of a rigid rotor and harmonic oscillator, with Grimme's free-rotor entropy for soft modes, at 1 mol/L. Each state is the lowest arrangement that was found for it, with no symmetry number or entropy of conformers, so values are for one bond. Changes of conformer and of hydrogen bonds, the moves of protons away from an intermediate's centre or within the reactants' and products' complexes, and a metal's uptake of water are all taken to be fast.", "barriers_and_rates": "The barrier is the largest rise in free energy along the path, from the separate reactants, their complex, or any intermediate that is reached before that rise's top. B3LYP-D4, with estimated thermal terms, judges which minima off the path are so reached. But where such a minimum seemed deep enough to raise the barrier, and its way in lay within about 30 kJ/mol of that top, ωB97M-V at 25 °C settles it for all methods. Every method's barrier is along the path that is lowest by ωB97M-V, which needn't be its own lowest. Rates are Eyring's, with no tunnelling or recrossing. The continuum is that of pure water at 25 °C at every temperature, which is a rough stand-in for a hot or concentrated bath, and its own entropy is counted in the energy. Bringing molecules together costs a gas's entropy here, so a barrier from the separate reactants probably grows too fast with temperature, by roughly 15 kJ/mol in 100 K, and these rates give no reliable activation energy."}, "known_errors": "These calculations missed their check against measurements, in every method. On 31 measured rates of molecules in water, ωB97M-V's barriers are 13 kJ/mol (17%) off on average, which is over a hundredfold in rate. It orders 49 of 53 clearly different pairs of molecules' rates rightly, but its differences are about as far off as the measured ones are large. Against 19 etch rates of Si, Ge and their compounds, each taken as one site's barrier, it's 27 kJ/mol (30%) off, and orders only 16 of 21 clear pairs rightly, so it doesn't predict selectivities. Its 22 activation energies are 30 kJ/mol (51%) too low on average. No molecule tested an oxidation, fluoride's attack on Si, or any bond of Si or Ge but Si–O, and nothing tested HfO₂, ZrO₂, a low-k film or any III–V compound but AlN. H₃O⁺ has to stay beside the bond, and one of its own few waters attacks, so its barrier is probably higher than in a bath. Water's own path also runs in such a bath, so a barrier above water's doesn't mean that this etchant slows the step. In our own tests, three new searches in place of the one, with an earlier and less thorough way of following them up, moved 102 barriers by 4 kJ/mol (6%) on average, 13 of them by over 10, and by at most 26. Converging and vibrating the structures again in a triple-zeta basis on every atom moved 21 smaller cases' barriers by 1.2 kJ/mol (1.4%) on average, and by at most 4. The forces leave out the grid's response. Adding it, on a finer grid, moved 34 structures' free energies by 0.3 kJ/mol on average (0.4% of a typical barrier), and by at most 3.", "separate_reactants": {"about": "The zero of every level is the cluster alone at 1 mol/L, and the etchant together with its waters at 1 mol/L, each in the continuum.", "cluster": {"centre": "Si2", "centre's_charge": 1.86, "centre's_neighbours": [{"atoms": "Si2–C5", "group": "CH₂(F), which leaves", "length_ang": 1.875, "bond_order": 0.74, "charge": -0.39}, {"atoms": "Si2–O1", "group": "OH", "length_ang": 1.636, "bond_order": 0.77, "charge": -0.91, "hydrogen_bonds_accepted": 0, "angle_from_the_leaving_atom": 106}, {"atoms": "Si2–O3", "group": "OH", "length_ang": 1.642, "bond_order": 0.74, "charge": -0.92, "hydrogen_bonds_accepted": 0, "angle_from_the_leaving_atom": 109}, {"atoms": "Si2–O4", "group": "OH", "length_ang": 1.639, "bond_order": 0.75, "charge": -0.92, "hydrogen_bonds_accepted": 0, "angle_from_the_leaving_atom": 113}], "highest_filled_eV": -10.882, "lowest_empty_eV": 0.704}, "etchant_with_its_waters": {"molecules": "H₃O⁺ + 3 H₂O", "highest_filled_eV": -12.24, "imaginary_modes_counted_as_real_per_cm": ["30i"]}}, "mechanism": "associative: the centre takes a new group, and the bond breaks afterwards", "lowest_path_found": [{"point": "the reactants' complex", "molecules": "SiCH₅O₃F + H₃O⁺ + 3 H₂O", "free_energy_at_25_C_kJ_per_mol": {"ωB97M-V": 30.0, "PBE0-D3(BJ)": 22.6, "r²SCAN-D4": 23.0, "LC-ωPBE-D3(BJ)": 31.0, "CCSD(T)": 32.2, "ωB97M-V in C-PCM": 28.5}, "energy_without_thermal_terms_by_ωB97M-V_kJ_per_mol": -40.3, "centre": "Si2", "centre's_charge": 1.85, "centre's_neighbours": [{"atoms": "Si2–C5", "group": "CH₂(F), which leaves", "length_ang": 1.875, "bond_order": 0.76, "charge": -0.38}, {"atoms": "Si2–O1", "group": "OH", "length_ang": 1.648, "bond_order": 0.72, "charge": -0.88, "hydrogen_bonds_accepted": 1, "angle_from_the_leaving_atom": 112}, {"atoms": "Si2–O3", "group": "OH", "length_ang": 1.619, "bond_order": 0.81, "charge": -0.92, "hydrogen_bonds_accepted": 0, "angle_from_the_leaving_atom": 106}, {"atoms": "Si2–O4", "group": "OH", "length_ang": 1.652, "bond_order": 0.72, "charge": -0.88, "hydrogen_bonds_accepted": 1, "angle_from_the_leaving_atom": 111}]}, {"point": "saddle 1", "what": "Between the two ends of its descents, Si2–O9 forms.", "unstable_mode_per_cm": "97i", "that_mode_mostly_changes": ["Si2–O9"], "free_energy_at_25_C_kJ_per_mol": {"ωB97M-V": 61.4, "PBE0-D3(BJ)": 65.5, "r²SCAN-D4": 61.3, "LC-ωPBE-D3(BJ)": 66.3, "CCSD(T)": 65.2, "ωB97M-V in C-PCM": 58.0}, "energy_without_thermal_terms_by_ωB97M-V_kJ_per_mol": 1.0, "centre": "Si2", "centre's_charge": 1.81, "centre's_neighbours": [{"atoms": "Si2–C5", "group": "CH₂(F), which leaves", "length_ang": 1.883, "bond_order": 0.76, "charge": -0.37}, {"atoms": "Si2–O1", "group": "OH", "length_ang": 1.64, "bond_order": 0.77, "charge": -0.9, "hydrogen_bonds_accepted": 0, "angle_from_the_leaving_atom": 114}, {"atoms": "Si2–O3", "group": "OH₂", "length_ang": 1.747, "bond_order": 0.54, "charge": -0.73, "hydrogen_bonds_accepted": 0, "angle_from_the_leaving_atom": 103}, {"atoms": "Si2–O4", "group": "OH", "length_ang": 1.626, "bond_order": 0.8, "charge": -0.91, "hydrogen_bonds_accepted": 0, "angle_from_the_leaving_atom": 118}, {"atoms": "Si2–O9", "group": "OH₂", "length_ang": 2.405, "bond_order": 0.17, "charge": -0.74, "hydrogen_bonds_accepted": 0, "angle_from_the_leaving_atom": 76}]}, {"point": "intermediate 1", "what": "an adduct", "molecules": "SiCH₈O₄F⁺ + 3 H₂O", "free_energy_at_25_C_kJ_per_mol": {"ωB97M-V": 54.2, "PBE0-D3(BJ)": 58.3, "r²SCAN-D4": 54.4, "LC-ωPBE-D3(BJ)": 58.2, "CCSD(T)": 55.5, "ωB97M-V in C-PCM": 50.5}, "energy_without_thermal_terms_by_ωB97M-V_kJ_per_mol": -11.1, "centre": "Si2", "centre's_charge": 1.79, "centre's_neighbours": [{"atoms": "Si2–C5", "group": "CH₂(F), which leaves", "length_ang": 1.894, "bond_order": 0.74, "charge": -0.38}, {"atoms": "Si2–O1", "group": "OH", "length_ang": 1.643, "bond_order": 0.77, "charge": -0.91, "hydrogen_bonds_accepted": 0, "angle_from_the_leaving_atom": 122}, {"atoms": "Si2–O3", "group": "OH₂", "length_ang": 2.012, "bond_order": 0.34, "charge": -0.7, "hydrogen_bonds_accepted": 0, "angle_from_the_leaving_atom": 90}, {"atoms": "Si2–O4", "group": "OH", "length_ang": 1.652, "bond_order": 0.75, "charge": -0.91, "hydrogen_bonds_accepted": 0, "angle_from_the_leaving_atom": 118}, {"atoms": "Si2–O10", "group": "OH₂", "length_ang": 1.807, "bond_order": 0.46, "charge": -0.72, "hydrogen_bonds_accepted": 0, "angle_from_the_leaving_atom": 89}], "imaginary_modes_counted_as_real_per_cm": ["62i"]}, {"point": "saddle 2", "what": "Between the two ends of its descents, Si2–C5 breaks, H16 moves from O3 to O8 and H20 moves from O8 to C5.", "unstable_mode_per_cm": "1258i", "that_mode_mostly_changes": ["O8–H20", "C5–H20"], "free_energy_at_25_C_kJ_per_mol": {"ωB97M-V": 190.9, "PBE0-D3(BJ)": 189.7, "r²SCAN-D4": 176.3, "LC-ωPBE-D3(BJ)": 194.1, "CCSD(T)": 201.2, "ωB97M-V in C-PCM": 193.3}, "energy_without_thermal_terms_by_ωB97M-V_kJ_per_mol": 135.5, "centre": "Si2", "centre's_charge": 1.85, "centre's_neighbours": [{"atoms": "Si2–C5", "group": "CH₂(F), which leaves", "length_ang": 2.217, "bond_order": 0.37, "charge": -0.39}, {"atoms": "Si2–O1", "group": "OH", "length_ang": 1.652, "bond_order": 0.73, "charge": -0.91, "hydrogen_bonds_accepted": 0, "angle_from_the_leaving_atom": 84}, {"atoms": "Si2–O3", "group": "OH", "length_ang": 1.663, "bond_order": 0.71, "charge": -0.9, "hydrogen_bonds_accepted": 0, "angle_from_the_leaving_atom": 93}, {"atoms": "Si2–O4", "group": "OH", "length_ang": 1.65, "bond_order": 0.74, "charge": -0.9, "hydrogen_bonds_accepted": 0, "angle_from_the_leaving_atom": 88}, {"atoms": "Si2–O10", "group": "OH₂", "length_ang": 1.828, "bond_order": 0.46, "charge": -0.72, "hydrogen_bonds_accepted": 0, "angle_from_the_leaving_atom": 172}], "other_changing_bonds": [{"atoms": "C5–H20", "length_ang": 1.426, "bond_order": 0.36}, {"atoms": "O8–H20", "length_ang": 1.215, "bond_order": 0.42}]}, {"point": "the products' complex", "molecules": "SiH₄O₄ + CH₃F + H₃O⁺ + 2 H₂O", "energy_without_thermal_terms_by_ωB97M-V_kJ_per_mol": -138.3, "centre": "Si2", "centre's_charge": 1.96, "centre's_neighbours": [{"atoms": "Si2–C5", "group": "CH₃(F), which leaves", "length_ang": 4.355, "bond_order": 0, "charge": -0.11}, {"atoms": "Si2–O1", "group": "OH", "length_ang": 1.644, "bond_order": 0.72, "charge": -0.89, "hydrogen_bonds_accepted": 1}, {"atoms": "Si2–O3", "group": "OH", "length_ang": 1.648, "bond_order": 0.7, "charge": -0.89, "hydrogen_bonds_accepted": 1}, {"atoms": "Si2–O4", "group": "OH", "length_ang": 1.627, "bond_order": 0.77, "charge": -0.91, "hydrogen_bonds_accepted": 0}, {"atoms": "Si2–O10", "group": "OH", "length_ang": 1.622, "bond_order": 0.78, "charge": -0.93, "hydrogen_bonds_accepted": 0}], "imaginary_modes_counted_as_real_per_cm": ["12i"]}], "barrier": {"range_over_the_methods_kJ_per_mol": 24.9, "that_range_as_percent_of_ωB97M-V's_barrier": 13, "by_ωB97M-V_it_runs": "from the separate reactants to saddle 2", "its_parts_by_ωB97M-V_kJ_per_mol": {"energy_in_a_vacuum": 105.5, "the_continuum": 30.0, "zero_point_energy": 1.4, "thermal_enthalpy": -2.3, "minus_T_times_entropy": 56.3}, "the_same_rise_by_the_structures'_B3LYP-D4_kJ_per_mol": 212.6}, "rates": [{"celsius": 25, "barrier_by_ωB97M-V_kJ_per_mol": 190.9, "log10_of_the_rate_per_second_with_1_mol_per_L_of_etchant": {"ωB97M-V": -20.6, "PBE0-D3(BJ)": -20.4, "r²SCAN-D4": -18.1, "LC-ωPBE-D3(BJ)": -21.2, "CCSD(T)": -22.5, "ωB97M-V in C-PCM": -21.1}, "log10_of_the_dilute_rate_constant_from_the_separate_reactants_by_ωB97M-V_L_per_mol_s": -20.6}, {"celsius": 80, "barrier_by_ωB97M-V_kJ_per_mol": 201.4, "log10_of_the_rate_per_second_with_1_mol_per_L_of_etchant": {"ωB97M-V": -16.9, "PBE0-D3(BJ)": -16.7, "r²SCAN-D4": -14.8, "LC-ωPBE-D3(BJ)": -17.4, "CCSD(T)": -18.4, "ωB97M-V in C-PCM": -17.3}}, {"celsius": 160, "barrier_by_ωB97M-V_kJ_per_mol": 216.6, "log10_of_the_rate_per_second_with_1_mol_per_L_of_etchant": {"ωB97M-V": -13.2, "PBE0-D3(BJ)": -13.0, "r²SCAN-D4": -11.4, "LC-ωPBE-D3(BJ)": -13.5, "CCSD(T)": -14.4, "ωB97M-V in C-PCM": -13.5}}], "another_path": {"mechanism": "associative: the centre takes a new group, and the bond breaks afterwards", "points": ["the reactants' complex", {"point": "saddle 3", "what": "Between the two ends of its descents, Si2–O9 forms.", "unstable_mode_per_cm": "100i", "that_mode_mostly_changes": ["Si2–O9"], "free_energy_at_25_C_kJ_per_mol": {"ωB97M-V": 74.1, "PBE0-D3(BJ)": 73.3, "r²SCAN-D4": 68.0, "LC-ωPBE-D3(BJ)": 79.1, "CCSD(T)": 77.9, "ωB97M-V in C-PCM": 73.0}, "energy_without_thermal_terms_by_ωB97M-V_kJ_per_mol": 3.2, "centre": "Si2", "centre's_charge": 1.8, "centre's_neighbours": [{"atoms": "Si2–C5", "group": "CH₂(F), which leaves", "length_ang": 1.89, "bond_order": 0.76, "charge": -0.38}, {"atoms": "Si2–O1", "group": "OH", "length_ang": 1.713, "bond_order": 0.61, "charge": -0.85, "hydrogen_bonds_accepted": 1, "angle_from_the_leaving_atom": 96}, {"atoms": "Si2–O3", "group": "OH", "length_ang": 1.66, "bond_order": 0.73, "charge": -0.88, "hydrogen_bonds_accepted": 1, "angle_from_the_leaving_atom": 118}, {"atoms": "Si2–O4", "group": "OH", "length_ang": 1.657, "bond_order": 0.73, "charge": -0.87, "hydrogen_bonds_accepted": 1, "angle_from_the_leaving_atom": 120}, {"atoms": "Si2–O9", "group": "OH₂", "length_ang": 2.243, "bond_order": 0.23, "charge": -0.73, "hydrogen_bonds_accepted": 0, "angle_from_the_leaving_atom": 86}], "other_imaginary_modes_counted_as_real_per_cm": ["4i"]}, {"point": "intermediate 2", "what": "an adduct", "molecules": "SiCH₇O₄F + H₃O⁺ + 2 H₂O", "free_energy_at_25_C_kJ_per_mol": {"ωB97M-V": 73.3, "PBE0-D3(BJ)": 75.1, "r²SCAN-D4": 70.1, "LC-ωPBE-D3(BJ)": 80.0, "CCSD(T)": 78.2, "ωB97M-V in C-PCM": 78.3}, "energy_without_thermal_terms_by_ωB97M-V_kJ_per_mol": -2.6, "centre": "Si2", "centre's_charge": 1.78, "centre's_neighbours": [{"atoms": "Si2–C5", "group": "CH₂(F), which leaves", "length_ang": 1.894, "bond_order": 0.76, "charge": -0.37}, {"atoms": "Si2–O1", "group": "OH", "length_ang": 1.669, "bond_order": 0.71, "charge": -0.87, "hydrogen_bonds_accepted": 1, "angle_from_the_leaving_atom": 120}, {"atoms": "Si2–O3", "group": "OH", "length_ang": 1.686, "bond_order": 0.69, "charge": -0.93, "hydrogen_bonds_accepted": 0, "angle_from_the_leaving_atom": 92}, {"atoms": "Si2–O4", "group": "OH", "length_ang": 1.683, "bond_order": 0.68, "charge": -0.85, "hydrogen_bonds_accepted": 1, "angle_from_the_leaving_atom": 121}, {"atoms": "Si2–O10", "group": "OH₂", "length_ang": 2.206, "bond_order": 0.24, "charge": -0.72, "hydrogen_bonds_accepted": 0, "angle_from_the_leaving_atom": 86}], "imaginary_modes_counted_as_real_per_cm": ["36i"]}, {"point": "saddle 4", "what": "Between the two ends of its descents, Si2–C5 breaks, H20 moves from O8 to C5 and H23 moves from O10 to O9.", "unstable_mode_per_cm": "1365i", "that_mode_mostly_changes": ["C5–H20", "O8–H20"], "free_energy_at_25_C_kJ_per_mol": {"ωB97M-V": 193.2, "PBE0-D3(BJ)": 192.0, "r²SCAN-D4": 175.2, "LC-ωPBE-D3(BJ)": 198.5, "CCSD(T)": 204.4, "ωB97M-V in C-PCM": 200.1}, "energy_without_thermal_terms_by_ωB97M-V_kJ_per_mol": 126.6, "centre": "Si2", "centre's_charge": 1.85, "centre's_neighbours": [{"atoms": "Si2–C5", "group": "CH₂(F), which leaves", "length_ang": 2.3, "bond_order": 0.34, "charge": -0.39}, {"atoms": "Si2–O1", "group": "OH", "length_ang": 1.647, "bond_order": 0.74, "charge": -0.9, "hydrogen_bonds_accepted": 0, "angle_from_the_leaving_atom": 91}, {"atoms": "Si2–O3", "group": "OH", "length_ang": 1.65, "bond_order": 0.74, "charge": -0.91, "hydrogen_bonds_accepted": 0, "angle_from_the_leaving_atom": 92}, {"atoms": "Si2–O4", "group": "OH", "length_ang": 1.642, "bond_order": 0.75, "charge": -0.9, "hydrogen_bonds_accepted": 0, "angle_from_the_leaving_atom": 89}, {"atoms": "Si2–O10", "group": "OH₂", "length_ang": 1.829, "bond_order": 0.44, "charge": -0.7, "hydrogen_bonds_accepted": 0, "angle_from_the_leaving_atom": 177}], "other_changing_bonds": [{"atoms": "C5–H20", "length_ang": 1.455, "bond_order": 0.36}, {"atoms": "O8–H20", "length_ang": 1.202, "bond_order": 0.43}, {"atoms": "O9–H23", "length_ang": 1.485, "bond_order": 0.21}, {"atoms": "O10–H23", "length_ang": 1.044, "bond_order": 0.61}]}, "the products' complex"], "barrier_at_25_C_kJ_per_mol": {"ωB97M-V": 193.2, "PBE0-D3(BJ)": 192.0, "r²SCAN-D4": 175.2, "LC-ωPBE-D3(BJ)": 198.5, "CCSD(T)": 204.4, "ωB97M-V in C-PCM": 200.1}}, "net_reaction": {"about": "That bond's reaction with the neutral reagent, between separate molecules in the continuum with no explicit water, each at 1 mol/L but for water, which is pure. Against eight measured equilibria, ωB97M-V's net reactions are 28 kJ/mol (109%) too favourable for the four in which HF replaces a borate's OH, and 6 (47%) off on average for the rest.", "smiles": "O + O[Si](O)(O)CF >> CF + O[Si](O)(O)O", "free_energy_at_25_C_kJ_per_mol": {"ωB97M-V": -121.9, "PBE0-D3(BJ)": -117.6, "r²SCAN-D4": -125.3, "LC-ωPBE-D3(BJ)": -118.7, "CCSD(T)": -123.9, "ωB97M-V in C-PCM": -128.2}, "energy_without_thermal_terms_by_ωB97M-V_kJ_per_mol": -113.1}, "other_saddles_or_held_points": {"about": "These are the structures' own B3LYP-D4 energies, with no thermal terms, above the reactants' complex. None is on the paths above.", "list": [{"between": ["the reactants' complex", "the products' complex"], "is_a_saddle": true, "energy_kJ_per_mol": 202.7, "changing_bonds_ang": ["Si–C 2.21", "Si–O 1.87", "C–H 1.40", "O–H 1.26", "O–H 1.50", "O–H 1.04"]}]}, "starts_in_the_search": 6849, "series": ["Si(OH)₃ bound to an organic group, in which what changes is the group that leaves", "Si(OH)₃–CH₂F with each etchant"], "structures_ang": {"the separate cluster": ["O 1.624 0.644 -0.547", "Si 0.092 0.082 -0.431", "O -0.159 -1.350 -1.194", "O -0.891 1.176 -1.152", "C -0.246 -0.119 1.402", "F -0.070 1.118 2.080", "H 1.979 0.922 -1.405", "H 0.346 -2.134 -0.927", "H -1.829 0.965 -1.280", "H -1.281 -0.452 1.587", "H 0.435 -0.851 1.867"], "the reactants' complex": ["O -1.096 0.690 1.301", "Si -1.054 1.073 -0.302", "O -1.309 -0.272 -1.165", "O 0.435 1.751 -0.536", "C -2.428 2.261 -0.768", "F -2.398 3.399 0.084", "O 2.681 0.554 0.534", "O 0.643 -2.095 -1.716", "O -0.159 -1.712 2.255", "O 1.800 -1.835 0.633", "H -0.904 1.372 1.963", "H -0.598 -0.929 -1.365", "H 0.642 2.164 -1.390", "H -3.420 1.794 -0.664", "H -2.325 2.621 -1.805", "H 2.186 -0.874 0.626", "H 2.881 0.927 1.407", "H 1.915 1.072 0.190", "H 0.308 -2.984 -1.920", "H 1.206 -1.850 -2.470", "H -0.814 -2.418 2.129", "H -0.603 -0.882 1.960", "H 1.008 -1.836 1.300", "H 1.404 -1.989 -0.281"], "saddle 1": ["O 0.862 -0.866 1.721", "Si 0.286 -0.216 0.330", "O -1.342 0.147 0.849", "O -0.164 -1.176 -0.903", "C 0.991 1.484 -0.071", "F 0.019 2.504 0.104", "O 1.779 -1.962 -2.664", "O -3.243 0.514 -0.789", "O 2.546 -0.688 -0.344", "O -1.811 1.532 2.923", "H 0.227 -1.268 2.335", "H -2.102 0.292 0.163", "H 0.489 -1.492 -1.571", "H 1.840 1.727 0.584", "H 1.332 1.535 -1.116", "H -1.520 0.707 1.698", "H 1.819 -1.532 -3.533", "H 1.904 -2.909 -2.835", "H -3.460 -0.297 -1.278", "H -3.015 1.166 -1.472", "H 2.925 -1.300 0.306", "H 2.541 -1.178 -1.195", "H -1.178 2.263 3.019", "H -1.725 1.014 3.740"], "intermediate 1": ["O 0.970 -0.020 1.044", "Si -0.074 -0.383 -0.172", "O 0.540 -2.298 -0.123", "O 0.425 -0.315 -1.746", "C -1.846 -0.949 0.180", "F -2.055 -2.355 0.109", "O 2.352 -2.350 1.792", "O 0.748 3.314 0.690", "O -1.990 2.137 -2.255", "O -0.646 1.331 -0.199", "H 1.529 -0.722 1.432", "H -0.192 -2.937 -0.039", "H 0.798 -1.131 -2.109", "H -2.537 -0.491 -0.545", "H -2.149 -0.628 1.189", "H 1.221 -2.521 0.572", "H 2.199 -2.827 2.624", "H 3.285 -2.500 1.568", "H 1.631 3.354 0.287", "H 0.914 3.243 1.644", "H -2.478 2.962 -2.096", "H -1.414 2.330 -3.012", "H -1.166 1.672 -1.002", "H -0.063 2.082 0.165"], "saddle 2": ["O -1.290 -0.349 -1.150", "Si -0.492 0.208 0.185", "O 0.966 0.984 -0.008", "O -1.089 0.165 1.723", "C -1.673 2.055 -0.144", "F -1.344 2.964 0.901", "O 1.256 -1.920 2.838", "O 0.148 2.448 -1.988", "O 1.736 -2.537 -1.316", "O 0.251 -1.433 0.497", "H -1.231 -1.297 -1.342", "H 1.759 0.476 0.225", "H -1.470 0.971 2.099", "H -2.539 1.465 0.191", "H -2.126 2.662 -0.953", "H 0.952 1.979 -1.674", "H 1.460 -2.859 2.973", "H 0.621 -1.698 3.539", "H -0.099 2.061 -2.848", "H -0.657 2.110 -1.142", "H 1.211 -3.072 -1.935", "H 2.182 -1.878 -1.873", "H 0.833 -1.864 -0.215", "H 0.634 -1.639 1.415"], "the products' complex": ["O -1.690 -0.255 -0.653", "Si -1.369 1.202 0.038", "O -0.141 0.900 1.095", "O -2.747 1.709 0.741", "C -0.257 -2.420 2.186", "F -0.552 -1.186 2.825", "O 1.745 1.985 -1.990", "O 1.997 0.035 -0.280", "O 0.578 -1.784 -1.296", "O -0.840 2.332 -0.999", "H -2.443 -0.345 -1.257", "H -0.296 0.239 1.801", "H -2.800 2.605 1.105", "H -0.209 -3.191 2.966", "H 0.708 -2.309 1.675", "H 2.044 0.762 -0.987", "H 2.332 2.752 -1.878", "H 1.802 1.750 -2.932", "H 1.334 0.382 0.386", "H 1.501 -0.779 -0.720", "H 0.612 -2.617 -0.799", "H -0.306 -1.394 -1.101", "H -1.062 -2.626 1.470", "H 0.059 2.253 -1.395"], "saddle 3": ["O 0.108 1.070 1.271", "Si -0.486 0.215 -0.089", "O -0.653 1.455 -1.180", "O 0.841 -0.767 -0.223", "C -2.048 -0.422 0.762", "F -2.997 -1.120 -0.027", "O 2.081 0.616 2.781", "O -1.122 0.839 -3.841", "O -1.130 -1.007 -1.856", "O 3.076 -1.107 1.291", "H -0.430 1.805 1.605", "H -0.299 2.312 -0.897", "H 0.778 -1.422 -0.936", "H -1.753 -1.096 1.583", "H -2.576 0.437 1.207", "H 1.780 0.253 3.633", "H 2.580 -0.155 2.245", "H 1.241 0.821 2.204", "H -0.333 0.851 -4.404", "H -0.879 1.357 -3.044", "H -1.161 -0.480 -2.696", "H -2.029 -1.352 -1.719", "H 2.303 -1.097 0.671", "H 3.109 -2.004 1.661"], "intermediate 2": ["O 0.404 -1.144 -1.542", "Si 0.918 0.388 -1.121", "O 1.123 1.120 -2.627", "O -0.313 1.345 -0.489", "C 2.731 0.680 -0.656", "F 3.234 0.009 0.488", "O -2.013 -1.991 -0.517", "O -1.137 0.191 2.866", "O -2.410 0.250 0.589", "O 0.728 -0.522 0.879", "H 0.416 -1.306 -2.499", "H 0.341 1.269 -3.179", "H -0.532 2.118 -1.034", "H 3.359 0.368 -1.504", "H 2.892 1.758 -0.493", "H -2.331 -0.711 0.190", "H -1.894 -2.724 0.107", "H -1.114 -1.805 -0.887", "H -1.125 1.019 3.375", "H -1.277 -0.516 3.517", "H -2.092 0.196 1.546", "H -1.660 0.762 0.131", "H 0.147 -0.137 1.572", "H 1.605 -0.616 1.286"], "saddle 4": ["O -1.269 -0.854 -0.185", "Si -0.520 -0.185 1.121", "O 0.999 0.458 1.077", "O -1.253 -0.190 2.590", "C -1.495 1.849 0.669", "F -0.888 2.734 1.609", "O 1.431 -0.495 -2.184", "O 0.127 1.670 -1.391", "O 1.281 -2.797 -0.616", "O 0.166 -1.850 1.442", "H -1.791 -0.297 -0.778", "H 1.090 1.421 1.106", "H -1.620 0.626 2.958", "H -2.410 1.449 1.132", "H -1.900 2.489 -0.138", "H 0.609 0.829 -1.675", "H 1.125 -0.727 -3.077", "H 2.365 -0.250 -2.300", "H -0.447 1.934 -2.132", "H -0.564 1.565 -0.412", "H 1.395 -2.020 -1.214", "H 2.175 -3.137 -0.452", "H 0.652 -2.288 0.629", "H 0.744 -1.933 2.219"]}, "run_times": ["search by a learned potential (OrbMol-v2) plus a model of solvation (24 atoms): 843 s on 32 vCPUs (AMD EPYC).", "convergence of saddles, with the descents to their ends, by B3LYP-D4 in C-PCM water, in PySCF, 5 runs (24 atoms): 304 to 705 s each on 8 vCPUs (AMD EPYC).", "relaxation of the lowest candidates by B3LYP-D4 in C-PCM water, in PySCF, 4 runs (24 atoms): 289 to 568 s each on 8 vCPUs (AMD EPYC, Intel Xeon).", "vibrations by B3LYP-D4 in C-PCM water, in PySCF, 8 runs (24 atoms): 399 to 635 s each on 16 vCPUs (AMD EPYC, Intel Xeon).", "def2-TZVPD single points in PySCF, in four functionals in SMD water, and in ωB97M-V also in C-PCM and a vacuum, 14 runs (3 to 24 atoms): 18 to 862 s each on 4 vCPUs (AMD EPYC, Intel Xeon).", "search by a learned potential (OrbMol-v2) plus a model of solvation, 2 runs (11 to 13 atoms): 62 to 310 s each on 16 vCPUs (AMD EPYC).", "relaxation of the lowest candidates by B3LYP-D4 in C-PCM water, in PySCF, 5 runs (3 to 13 atoms): 17 to 107 s each on 4 vCPUs (AMD EPYC, Intel Xeon).", "vibrations by B3LYP-D4 in C-PCM water, in PySCF, 5 runs (3 to 13 atoms): 7 to 157 s each on 4 vCPUs (AMD EPYC, Intel Xeon).", "search by a learned potential (OrbMol-v2) plus a model of solvation, 3 runs (3 to 9 atoms): 10 to 208 s each on 4 vCPUs (AMD EPYC)."]}